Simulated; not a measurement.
{"formula": "C16H15NO", "space_group": "P1", "property": "refractive index and optical absorption", "method": {"name": "r²SCAN+rVV10 by independent particles, moved to HSE06's gap, without excitons, local fields, phonons or spin–orbit coupling", "program": "dft", "known_error": "In our tests on three crystals of molecules or rare-gas atoms the refractive index was 6 to 9% too high, partly because their relaxed cells are denser than the measured ones."}, "notes": ["Local fields, which are strong in a molecule or a molecular ion, would lower the index most along its bonds, and can halve the birefringence, though they hardly changed a carbonate's.", "The onsets rest on HSE06's gap, which is too narrow in such crystals, and leave out excitons, which lower a real edge and so take back much of that error, or reverse it. In our two tests, that gap lay 0.3 and 0.4 eV above the measured edge of absorption.", "Coordinates of k are in the reciprocal axes of the conventional cell.", "The remaining notes are on the crystal's structure and ground state.", "In a crystal of molecules, the gap in r²SCAN+rVV10 was typically 35 to 45% narrower than by G₀W₀ in our tests."], "caution": "The crystal's structure or ground state is in some doubt; see the notes after the results.", "values": {"refractive_index_at_long_wavelengths": 1.77, "electronic_permittivity": 3.12, "refractive_index_at_589_nm": 1.81, "refractive_index_at_589_nm_by_polarisation": {"at 3° from a": 1.69, "at 4° from c": 1.83, "nearly perpendicular to the ac plane": 1.91}, "birefringence_at_long_wavelengths": 0.201, "birefringence_at_589_nm": 0.225, "abbe_number": 25, "onset_of_direct_absorption_at_1_per_μm_eV": 4.7, "onset_above_band_gap_eV": 0.05, "onset_of_direct_absorption_at_10_per_μm_eV": 5.01, "direct_absorption_at_589_nm_per_μm": 0, "efficiency_of_an_ideal_solar_cell_0.5_μm_thick_by_direct_absorption_percent": 0.0}, "structure": {"cell": {"a": 4.391, "b": 11.469, "c": 12.099, "alpha": 100.86, "beta": 94.56, "gamma": 97.52}, "sites": [["C", "1a", 0, 0, 0], ["C", "1a", 0.0132, 0.3144, 0.9514], ["C", "1a", 0.0258, 0.4962, 0.8786], ["C", "1a", 0.0645, 0.8063, 0.0394], ["C", "1a", 0.1829, 0.2675, 0.8659], ["C", "1a", 0.1942, 0.4491, 0.7925], ["C", "1a", 0.2223, 0.0548, 0.0893], ["C", "1a", 0.2725, 0.3344, 0.7862], ["C", "1a", 0.2887, 0.8607, 0.1288], ["C", "1a", 0.3067, 0.485, 0.4018], ["C", "1a", 0.3252, 0.3629, 0.3791], ["C", "1a", 0.3668, 0.9847, 0.1533], ["C", "1a", 0.3632, 0.9443, 0.7392], ["C", "1a", 0.3739, 0.8763, 0.62], ["C", "1a", 0.4302, 0.7474, 0.6182], ["C", "1a", 0.4595, 0.7433, 0.4153], ["C", "1a", 0.488, 0.5602, 0.4943], ["C", "1a", 0.5229, 0.3155, 0.4482], ["C", "1a", 0.5958, 0.9359, 0.5517], ["C", "1a", 0.6345, 0.8681, 0.4465], ["C", "1a", 0.6851, 0.5129, 0.5646], ["C", "1a", 0.7004, 0.3908, 0.5411], ["C", "1a", 0.699, 0.4199, 0.1431], ["C", "1a", 0.7608, 0.0509, 0.5875], ["C", "1a", 0.7513, 0.4864, 0.0478], ["C", "1a", 0.8332, 0.9153, 0.3767], ["C", "1a", 0.8883, 0.6178, 0.0932], ["C", "1a", 0.9204, 0.8759, 0.9746], ["C", "1a", 0.9335, 0.4288, 0.9581], ["C", "1a", 0.9601, 0.098, 0.5177], ["C", "1a", 0.9412, 0.6201, 0.892], ["C", "1a", 0.9944, 0.031, 0.4123], ["H", "1a", 0.0907, 0.1872, 0.5458], ["H", "1a", 0.0888, 0.6749, 0.847], ["H", "1a", 0.1511, 0.0671, 0.3582], ["H", "1a", 0.1492, 0.5222, 0.3491], ["H", "1a", 0.143, 0.8665, 0.5732], ["H", "1a", 0.182, 0.3046, 0.3075], ["H", "1a", 0.2502, 0.1794, 0.8632], ["H", "1a", 0.2038, 0.8936, 0.7834], ["H", "1a", 0.2695, 0.5031, 0.7323], ["H", "1a", 0.2847, 0.1517, 0.1089], ["H", "1a", 0.2184, 0.7448, 0.3842], ["H", "1a", 0.2857, 0.0302, 0.7365], ["H", "1a", 0.4107, 0.2991, 0.7208], ["H", "1a", 0.4032, 0.8054, 0.1771], ["H", "1a", 0.5456, 0.0263, 0.2215], ["H", "1a", 0.5418, 0.2207, 0.4302], ["H", "1a", 0.5607, 0.6892, 0.3478], ["H", "1a", 0.5905, 0.9607, 0.7878], ["H", "1a", 0.5244, 0.4913, 1.0043], ["H", "1a", 0.5621, 0.3319, 0.1106], ["H", "1a", 0.5766, 0.4701, 0.2061], ["H", "1a", 0.7364, 0.1041, 0.6696], ["H", "1a", 0.7018, 0.6166, 0.856], ["H", "1a", 0.7438, 0.8333, 0.9058], ["H", "1a", 0.8288, 0.5721, 0.6352], ["H", "1a", 0.8579, 0.3548, 0.5948], ["H", "1a", 0.8669, 0.861, 0.2961], ["H", "1a", 0.9178, 0.4073, 0.1855], ["H", "1a", 0.8837, 0.0537, 0.9503], ["H", "1a", 0.9441, 0.262, 1.0134], ["O", "1a", 0.4272, 0.7035, 0.7034], ["O", "1a", 0.9006, 0.6643, 0.1938], ["N", "1a", 0.4723, 0.6851, 0.5142], ["N", "1a", 0.9819, 0.6794, 0.0126]], "relaxed_in": "r²SCAN+rVV10", "starting_structure": "a measured one from the Crystallography Open Database"}, "ground_state": {"method": "r²SCAN+rVV10", "program": "dft", "energy_above_hull_meV_per_atom": 152, "magnetic_order": "none"}, "notes_on_the_results": {"notes": ["Every transition is moved up by 0.80 eV, which makes the least direct gap 4.70 eV, as in HSE06. The band gap in HSE06 is 4.65 eV, and without phonons nothing is absorbed between the two.", "The transition across r²SCAN+rVV10's least direct gap, at the zone-boundary point k = (0, 0, 0.5), is weak: its Kane energy 2|p|²/m is 0.62 eV, as a mean over polarisations. The first transition at that point whose mean Kane energy is 1 eV or more lies 0.37 eV higher.", "Some polarisation reaches 1 per μm at 4.70 eV, and at 4.99 eV all of them do, a spread of 0.29 eV. The first polarisation lies at 35° from b and the last at 20° from c, 88° apart.", "Up to 12 eV, the mean ε₂, smoothed by 0.1 eV, has peaks of 4.0 at 5.3 eV, 6.4 at 6.2 eV, 0.96 at 7.8 eV and 1.2 at 9.0 eV.", "The remaining notes are on the crystal's structure and ground state.", "Its volume ends 7% smaller and its cell's a ends 6% shorter than in the measured structure from which it began. The calculation leaves out thermal and zero-point expansion."]}, "run_times": {"this_property": ["HSE06 single point with band energies (66 atoms, 12 k-points, bands at 4 k-points): 32 s on 32 vCPUs (Intel Xeon).", "r²SCAN+rVV10 single point with independent-particle optics (66 atoms, 32 k-points, 240 bands, k·p interpolation between the k-points): 1.7 min on 16 vCPUs (Intel Xeon).", "r²SCAN+rVV10 single point with independent-particle optics (66 atoms, 32 k-points, 1 k-point for the optics, 96 empty bands): 36 s on 16 vCPUs (AMD EPYC).", "Together these used 54 vCPU-minutes."]}}